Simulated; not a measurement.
{"formula": "Rb2ScF5", "space_group": "C2/m", "property": "refractive index and optical absorption", "method": {"name": "r²SCAN by independent particles, moved to HSE06's gap, without excitons, local fields, phonons or spin–orbit coupling", "program": "dft", "known_error": "In our tests on 54 crystals with direct gaps over 1.2 eV, it missed the refractive index measured below the gap by 3% on average, while Abbe numbers were about a quarter too high, and absorption near the edge was often only half the measured."}, "notes": ["The onsets rest on HSE06's gap, which is too narrow in such halides, and leave out excitons, which lower a real edge and so take back part of that error. In our tests on five, that gap lay from 1.5 eV under the measured edge of absorption to 0.3 above it.", "Coordinates of k are in the reciprocal axes of the conventional cell.", "The remaining notes are on the crystal's structure and ground state.", "The gap of a halide in r²SCAN is typically 25 to 35% too narrow, by our tests."], "values": {"refractive_index_at_long_wavelengths": 1.46, "electronic_permittivity": 2.12, "refractive_index_at_589_nm": 1.46, "refractive_index_at_589_nm_by_polarisation": {"at 48° from c": 1.46, "along b": 1.46, "at 19° from a": 1.47}, "birefringence_at_long_wavelengths": 0.016, "birefringence_at_589_nm": 0.016, "abbe_number": 95, "onset_of_direct_absorption_at_1_per_μm_eV": 9.25, "onset_above_band_gap_eV": 0.04, "onset_of_direct_absorption_at_10_per_μm_eV": 9.65, "direct_absorption_at_589_nm_per_μm": 0, "efficiency_of_an_ideal_solar_cell_0.5_μm_thick_by_direct_absorption_percent": 0.0}, "structure": {"cell": {"a": 13.845, "b": 5.989, "c": 7.643, "beta": 119.1}, "sites": [["Rb", "4i", 0.0239, 0, 0.7535], ["Rb", "4i", 0.3331, 0, 0.7268], ["Sc", "4i", 0.3136, 0, 0.2197], ["F", "4e", 0.25, 0.25, 0], ["F", "4i", 0.1616, 0, 0.1941], ["F", "4i", 0.4415, 0, 0.1674], ["F", "8j", 0.1349, 0.2602, 0.5783]], "relaxed_in": "r²SCAN", "starting_structure": "a guess, made by putting other elements into another crystal's structure, and relaxing or resizing it with learned potentials"}, "ground_state": {"method": "r²SCAN", "program": "dft", "energy_above_hull_meV_per_atom": 0, "magnetic_order": "none"}, "notes_on_the_results": {"notes": ["Every transition is moved up by 1.77 eV, which makes the least direct gap 9.25 eV, as in HSE06. The band gap in HSE06 is 9.21 eV, and without phonons nothing is absorbed between the two.", "The transition across r²SCAN's least direct gap, at the zone-boundary point k = (1, 0, −0.5), is weak: its Kane energy 2|p|²/m is 0.08 eV, as a mean over polarisations. That is summed over the 2 transitions within about 0.03 eV of the lowest. The first transition at that point whose mean Kane energy is 1 eV or more lies 0.54 eV higher.", "Some polarisation reaches 1 per μm at 9.25 eV, and at 9.52 eV all of them do, a spread of 0.27 eV. The first polarisation lies along b and the last at 8° from a, 90° apart.", "Up to 16 eV, the mean ε₂, smoothed by 0.1 eV, has peaks of 2.5 at 10.0 eV, 2.5 at 12.3 eV and 1.7 at 13.4 eV."]}, "run_times": {"this_property": ["HSE06 single point with band energies (16 atoms, 30 k-points, bands at 6 k-points): 13 s on 16 vCPUs (AMD EPYC).", "r²SCAN single point with independent-particle optics (16 atoms, 72 k-points, 36-point k-mesh for the optics, 138 bands, k·p interpolation between the k-points): 67 s on 4 vCPUs (Intel Xeon).", "r²SCAN single point with independent-particle optics (16 atoms, 72 k-points, 1 k-point for the optics, 51 empty bands): 42 s on 4 vCPUs (Intel Xeon).", "Together these used 11 vCPU-minutes."]}}